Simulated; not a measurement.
{"formula": "MgSeO3·2H2O", "space_group": "P2_1/c", "property": "electric field gradients and quadrupole couplings", "method": {"name": "r²SCAN", "program": "dft", "known_error": "In our tests on 74 crystals, 83 quadrupole couplings of various elements lay typically 10% from the measured ones, and within 25% four times in five, though small ones can be far off."}, "notes": ["The gradients are for atoms at rest. Vzz is the tensor's principal value of largest size. A coupling is the size of eQVzz/h, for the isotope's tabulated quadrupole moment Q (Stone, IAEA, INDC(NDS)-0833, 2021). A site's number counts its element's sites in the structure's order.", "Our tests had no ²H. Where water or a CH₃, NH₃ or NH₄ group turns, a measured coupling is an average, and can be far smaller.", "The remaining notes are on the crystal's structure and ground state.", "The gap in r²SCAN is typically 20 to 30% too narrow, by our tests."], "caution": "Some of these results are doubtful; see the notes after them.", "values": {"sites": {"Mg": {"Vzz_1e21_V_per_m2": -0.97, "asymmetry": 0.81, "Vzz_axis": "towards a neighbouring O", "isotope": "25Mg", "quadrupole_coupling_size_MHz": 4.67, "highest_NQR_line_MHz": 1.27}, "H1": {"Vzz_1e21_V_per_m2": 3.36, "asymmetry": 0.15, "isotope": "2H", "quadrupole_coupling_size_MHz": 0.232, "highest_NQR_line_MHz": 0.183}, "H2": {"Vzz_1e21_V_per_m2": 3.75, "asymmetry": 0.13, "isotope": "2H", "quadrupole_coupling_size_MHz": 0.259, "highest_NQR_line_MHz": 0.203}, "H3": {"Vzz_1e21_V_per_m2": 3.36, "asymmetry": 0.09, "isotope": "2H", "quadrupole_coupling_size_MHz": 0.232, "highest_NQR_line_MHz": 0.179}, "H4": {"Vzz_1e21_V_per_m2": 2.97, "asymmetry": 0.11, "isotope": "2H", "quadrupole_coupling_size_MHz": 0.205, "highest_NQR_line_MHz": 0.16}, "Se": {"Vzz_1e21_V_per_m2": -35.5, "asymmetry": 0.08}, "O1": {"Vzz_1e21_V_per_m2": 13.8, "asymmetry": 0.04, "isotope": "17O", "quadrupole_coupling_size_MHz": 8.54, "highest_NQR_line_MHz": 2.56}, "O2": {"Vzz_1e21_V_per_m2": 13.9, "asymmetry": 0.23, "isotope": "17O", "quadrupole_coupling_size_MHz": 8.59, "highest_NQR_line_MHz": 2.55}, "O3": {"Vzz_1e21_V_per_m2": -14.2, "asymmetry": 0.79, "isotope": "17O", "quadrupole_coupling_size_MHz": 8.78, "highest_NQR_line_MHz": 2.4}, "O4": {"Vzz_1e21_V_per_m2": -12.0, "asymmetry": 0.88, "isotope": "17O", "quadrupole_coupling_size_MHz": 7.41, "highest_NQR_line_MHz": 2.0}, "O5": {"Vzz_1e21_V_per_m2": 13.5, "asymmetry": 0.16, "isotope": "17O", "quadrupole_coupling_size_MHz": 8.33, "highest_NQR_line_MHz": 2.49}}}, "structure": {"cell": {"a": 6.476, "b": 8.741, "c": 9.217, "beta": 125.24}, "sites": [["Mg", "4e", 0.1669, 0.1384, 0.0166], ["H", "4e", 0.0764, 0.1291, 0.6416], ["H", "4e", 0.298, 0.0688, 0.6294], ["H", "4e", 0.3137, -0.017, 0.2998], ["H", "4e", 0.435, 0.147, 0.3742], ["Se", "4e", 0.2336, 0.6538, 0.337], ["O", "4e", 0.0908, 0.6715, 0.7632], ["O", "4e", 0.136, 0.5942, 0.4652], ["O", "4e", 0.1607, 0.1422, 0.5818], ["O", "4e", 0.4116, 0.0645, 0.292], ["O", "4e", 0.4622, 0.2014, 0.0044]], "relaxed_in": "r²SCAN", "starting_structure": "a measured one from the Crystallography Open Database"}, "ground_state": {"method": "r²SCAN", "program": "dft", "energy_above_hull_meV_per_atom": 0, "magnetic_order": "none"}, "notes_on_the_results": {"notes": ["Where the asymmetry is near 1, Vzz's sign and axis say little."]}, "run_times": {"this_property": ["r²SCAN single point with electric field gradients (44 atoms, 90 k-points): 12 s on 16 vCPUs (AMD EPYC)."]}}